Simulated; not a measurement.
{"formula": "Ba2Pr2Co4O11", "space_group": "P2/m", "property": "magnetic moments under pressure", "method": {"name": "r²SCAN+U (U = 2.3 eV on Co), from cells of slightly less and more volume with the shape and atoms relaxed, at 0 K", "program": "our DFT code", "known_error": "In our tests of r²SCAN on three strongly magnetic metals, the net moment's fall with pressure was within 12% of the measured one in two of them, but three times too small in YFe₂, and in 29 crystals whose d ln m/d ln V was 1 or more, another meta-GGA found no magnetic order in half, and typically differed by a factor of two in the rest; none of those tests used our PAW files with 4f in the core."}, "notes": ["The remaining notes are on the crystal's structure and ground state.", "Pr is calculated as trivalent, with its 4f electrons held in the core, so their moment and levels are left out. Its PAW file is pslibrary's, regenerated with an added f projector that was set by agreement with VASP.", "r²SCAN+U can choose the wrong magnetic order, or give one to a crystal that really has none.", "With a U, an order of the d orbitals can distort a crystal far more than it really does."], "caution": "Some of these results are doubtful; see the notes after them.", "structure": {"cell": {"a": 7.7, "b": 3.946, "c": 7.895, "beta": 90.15}, "sites": [["Ba", "2m", 0.0002, 0, 0.7514], ["Pr", "2m", 0.4984, 0, 0.7692], ["Co", "2n", 0.2506, 0.5, 0.001], ["Co", "2n", 0.2519, 0.5, 0.4991], ["O", "1b", 0, 0.5, 0], ["O", "1e", 0.5, 0.5, 0], ["O", "1f", 0, 0.5, 0.5], ["O", "2m", 0.2671, 0, 0.9998], ["O", "2m", 0.3002, 0, 0.5009], ["O", "2n", 0.2917, 0.5, 0.7271], ["O", "2n", 0.2965, 0.5, 0.2736]], "relaxed_in": "r²SCAN+U (U = 2.3 eV on Co)", "starting_structure": "a calculated one from the Open Quantum Materials Database"}, "values": {"log_moment_slope_with_log_volume": 0.21, "hydrostatic_bulk_modulus_GPa": 142}, "ground_state": {"method": "r²SCAN+U", "program": "our DFT code", "energy_above_hull_meV_per_atom": 15, "magnetic_order_without_4f_moments": "antiferromagnetic"}, "notes_on_the_results": {"notes": ["Those differ slightly, which adds to the error of any difference between the runs, and can by itself fail a check.", "With 2% less and more volume (steps of 0.02 in ln V), and the shape and atoms relaxed, in the same magnetic order, the pressure changes by +3.01 and −2.68 GPa, which is a bulk modulus of 142 GPa. Each 1% of volume changes a by 0.37%, b by 0.28% and c by 0.35%, and the angles too.", "The integral of the spin density's size, which is 0.63 μB per atom, changes by −0.41% when squeezed and by +0.43% when stretched, so d ln m/d ln V is 0.21.", "The remaining notes are on the crystal's structure and ground state.", "The crystal's structure is within 0.1 Å of space group Pmmm.", "The crystal's relaxation began in space group Pmmm with 19 atoms in the primitive cell, and didn't keep that symmetry.", "Another structure of this formula, one from the Materials Project in space group I4/mmm, lies 9 meV per atom below the crystal.", "The crystal comes out as a metal with its U, which suits insulators: a U favours moments, and an order of charges or orbitals that would open a gap can be missed."]}, "run_times": {"this_property": ["Our DFT code, r²SCAN+U relaxation in a fixed cell (38 atoms, 200 k-points, spin-polarised, 1 step): 9.3 min on 16 vCPUs (Intel Xeon).", "Our DFT code, r²SCAN+U relaxation in a fixed cell, 10 runs (38 atoms, 200 k-points, spin-polarised): from 91 min (6 steps) to 4.5 h (8 steps) on 16 vCPUs, summing to 28 h.", "Together these used 453 vCPU-hours."]}}